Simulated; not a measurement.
{"formula": "CsLiRuF6", "space_group": "P312", "property": "refractive index and optical absorption", "method": {"name": "r²SCAN by independent particles, moved to HSE06's gap, without excitons, local fields, phonons or spin–orbit coupling", "program": "dft", "known_error": "We have no test on magnets, and in our tests on 54 other crystals with direct gaps over 1.2 eV, it missed the refractive index measured below the gap by 3% on average."}, "notes": ["The onsets share the error of HSE06's gap. In our one test on a magnet of a 4d or 5d metal HSE06's gap was about 2 eV wider than the measured one, and in 44 magnetic insulators of 3d metals it missed by 0.7 eV on average.", "The remaining notes are on the crystal's structure and ground state.", "r²SCAN can choose the wrong magnetic order, or give one to a crystal that really has none."], "caution": "Some of these results are doubtful; see the notes after them.", "structure": {"cell": {"a": 5.287, "c": 6.569}, "sites": [["Cs", "1a", 0, 0, 0], ["Li", "1d", "1/3", "2/3", 0.5], ["Ru", "1f", "2/3", "1/3", 0.5], ["F", "6l", 0.3788, 0.0152, 0.6625]], "relaxed_in": "r²SCAN", "starting_structure": "a calculated one from the Alexandria database"}, "values": {"refractive_index_at_long_wavelengths": 1.51, "electronic_permittivity": 2.29, "refractive_index_at_589_nm": 1.53, "refractive_index_at_589_nm_by_polarisation": {"across c": 1.54, "along c": 1.53}, "birefringence_at_long_wavelengths": 0.007, "birefringence_at_589_nm": 0.009, "abbe_number": null, "onset_of_direct_absorption_at_1_per_μm_eV": 2.58, "onset_above_band_gap_eV": 0.03, "onset_of_direct_absorption_at_10_per_μm_eV": 6.5, "direct_absorption_at_589_nm_per_μm": 0, "efficiency_of_an_ideal_solar_cell_0.5_μm_thick_by_direct_absorption_percent": 2.3}, "ground_state": {"method": "r²SCAN", "program": "dft", "energy_above_hull_meV_per_atom": 32, "magnetic_order": "ferromagnetic", "kind_of_order_is_decided_in_this_method": false}, "notes_on_the_results": {"notes": ["Every transition is moved up by 1.84 eV, which makes the least direct gap 2.57 eV, as in HSE06. That is also its band gap, to within 0.02 eV.", "The transition across r²SCAN's least direct gap, at M, is forbidden or nearly so: its Kane energy 2|p|²/m is under 0.01 eV. No transition at that point up to 3.0 eV higher has a mean Kane energy of 1 eV.", "Some polarisation reaches 1 per μm at 2.58 eV, but from 2.69 to 5.88 eV none does, and only at 5.91 eV do they all. By axis, it is first reached at 2.58 eV across c and 5.89 eV along c. In between, the strongest absorption falls back to 0.00 per μm, at 2.86 eV.", "Up to 10 eV, the mean ε₂, smoothed by 0.1 eV, has peaks of 3.2 at 6.7 eV, 0.39 at 7.7 eV and 3.4 at 9.5 eV.", "The mean index rises by 0.0495 from 656 to 486 nm, for an Abbe number of 10.8, which doesn't count, since the crystal absorbs at or near those wavelengths.", "Sunlight (AM1.5G) offers 5.5 mA/cm² above the band gap of 2.56 eV, of which a film 500 nm thick on a mirror, with no reflection at its front, absorbs 1.1. With only the radiative loss of a perfect absorber with that gap, a film's efficiency would be 2.3%. That is as uncertain as the absorption near the edge.", "The shift exceeds the gap that it corrects, so the strength of the absorption near the edge is uncertain. Where that absorption is strong, the index is uncertain too, even at long wavelengths. In a magnet one shift for all transitions is crude, and those within an ion's own shell, which colour many such crystals, are missing.", "A weaker band lies below the main absorption, and the onset at 1 per μm may be either's.", "The remaining notes are on the crystal's structure and ground state.", "The magnetic order is undecided, since the lowest states are too close to rank with confidence.", "Without a U, the gap in r²SCAN of a compound with moments on an open d shell can be several times too narrow.", "The ground state leaves out spin–orbit coupling, which is strong on Ru, and can change or remove the moments, and with them the order and any gap."]}, "run_times": {"this_property": ["HSE06 single point with band energies (9 atoms, 4×4×4 k-mesh, bands at 2 k-points, spin-polarised): 50 s on 16 vCPUs (Intel Xeon).", "r²SCAN single point with independent-particle optics (9 atoms, 294 k-points, 74 bands, k·p interpolation between the k-points, spin-polarised): 89 s on 4 vCPUs (Intel Xeon).", "r²SCAN single point with independent-particle optics (9 atoms, 294 k-points, 1 k-point for the optics, 18 empty bands, spin-polarised): 54 s on 4 vCPUs (Intel Xeon).", "Together these used 23 vCPU-minutes."]}}